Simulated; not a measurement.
{"formula": "MnIn2Br6Cl2", "space_group": "C2/m", "property": "orbital make-up of the electronic states", "method": {"name": "r²SCAN+U+rVV10 (U = 1.7 eV on Mn), with Löwdin's projections of the states", "program": "our DFT code", "known_error": "In our tests on eleven compounds of Cr to Ni, VASP's U, which acts on other orbitals than our DFT code's, gave the d states 1 to 9 points more of the valence edge, in one made the lowest empty state another band's, and moved the d states' centre up by up to 0.4 eV and the anion's p down by up to 0.6 in the five where those were compared, while another choice of orbitals often changes a share by 10 to 60% of itself."}, "notes": ["Our DFT code projects the states on free atoms' orbitals, made orthogonal by Löwdin's method, and our own script averages over energy, so counts and shares are approximate.", "A shell's centre is the mean energy of the middle 80% of its filled states, over all its element's atoms, and its marks are the means around their 10% and 90% points. Its count includes its share of the bonds, so a formally empty shell has one too.", "The U lowers the filled states of the shell that it acts on and raises the empty ones, so these figures depend on its size.", "The shares of the highest filled and the lowest empty state are means over any states that are degenerate with them. Those within 0.3 eV can differ, since a flatter band nearby can outweigh that state.", "The rest of the states lies in shells that aren't named, such as most elements' outer s, or in no orbital, as between the atoms. Most metals' empty p shells aren't projected on, so their neighbours' counts and shares take in part of that weight.", "These states are calculated without spin–orbit coupling, which would split Br 4p and In 5p.", "The remaining notes are on the crystal's structure and ground state.", "In our tests on five chlorides and bromides, the gap in r²SCAN with a U was up to 1.5 eV too narrow.", "r²SCAN+U+rVV10 can choose the wrong magnetic order, or give one to a crystal that really has none."], "caution": "The crystal's structure or ground state is in some doubt; see the notes after the results.", "values": {"filled_shells": {"Mn 3d": {"electrons_per_atom": 5.2, "centre_eV": -3.07, "lower_mark_eV": -3.9, "upper_mark_eV": -1.0}, "In 5s": {"electrons_per_atom": 0.9, "centre_eV": -6.25, "lower_mark_eV": -14.4, "upper_mark_eV": -4.0}, "In 5p": {"electrons_per_atom": 1.4, "centre_eV": null, "lower_mark_eV": null, "upper_mark_eV": -1.7}, "Br 4p": {"electrons_per_atom": 5.4, "centre_eV": -1.58, "lower_mark_eV": -3.6, "upper_mark_eV": -0.4}, "Cl 3p": {"electrons_per_atom": 5.5, "centre_eV": -2.39, "lower_mark_eV": -4.4, "upper_mark_eV": -1.0}}, "shares_within_0.3_eV_of_the_valence_band_top_percent": {"Br 4p": 75, "Mn 3d": 16, "Cl 3p": 7, "the rest": 1}, "shares_within_0.3_eV_of_the_conduction_band_bottom_percent": {"In 5s": 49, "Br 4p": 29, "Cl 3p": 7, "Mn 3d": 2, "In 5p": 1, "the rest": 12}, "shares_of_the_highest_filled_state_percent": {"Br 4p": 82, "Mn 3d": 17, "Cl 3p": 1, "the rest": 1}, "shares_of_the_lowest_empty_state_percent": {"In 5s": 50, "Br 4p": 28, "Cl 3p": 6, "Mn 3d": 2, "the rest": 14}}, "structure": {"cell": {"a": 14.033, "b": 7.738, "c": 6.411, "beta": 95.09}, "sites": [["Mn", "2a", 0, 0, 0], ["In", "4i", 0.1714, 0, 0.6121], ["Br", "4i", 0.3445, 0, 0.7145], ["Br", "8j", 0.0778, 0.2443, 0.7658], ["Cl", "4i", 0.1585, 0, 0.2339]], "relaxed_in": "r²SCAN+U+rVV10 (U = 1.7 eV on Mn)", "starting_structure": "a calculated one from the Open Quantum Materials Database"}, "ground_state": {"method": "r²SCAN+U+rVV10", "program": "our DFT code", "energy_above_hull_meV_per_atom": 92, "magnetic_order": "antiferromagnetic"}, "notes_on_the_results": {"notes": ["Part of In 5p lies far down, among the s bands, which pull its lower mark down to −14.8 eV, and can pull its centre too, which comes out at −6.19 eV, so neither is given as a value.", "Energies are from the valence-band top, and states are counted down to −12 eV, or −17 for In 5s, In 5p, Br 4p and Cl 3p. A shell may have gaps between its marks, so its centre is a mean and needn't be a level. Weight in a distant band can pull a mark far out, and the centre too.", "The remaining notes are on the crystal's structure and ground state.", "The crystal's relaxation moved far from the starting structure."]}, "run_times": {"this_property": ["Our DFT code, r²SCAN+U+rVV10 single point with density of states (22 atoms, 36 k-points, 288-point k-mesh for the density of states, spin-polarised): 13 min on 16 vCPUs (Intel Xeon)."]}}